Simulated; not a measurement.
{"material": "amorphous Al₀.₆Sc₀.₄O₀.₉₁N₀.₃₉ on monolayer WSe₂", "family": "amorphous insulators on monolayer channels", "design": {"channel": "WSe2", "host": "Al", "guest": "Sc", "share": 0.4, "nitrogen": 0.3}, "what": "one cell of amorphous Al₀.₆Sc₀.₄O₀.₉₁N₀.₃₉", "formula": "Al31Sc21N20O48", "method": "Quenched from the melt with the learned potential PET-MAD, which also gave the vibrations, and relaxed with its cell in r²SCAN (our DFT code). The gap with vibrations is from one snapshot, so its difference from the gap at rest is noisy. A gap is at Γ. It passes over one filled level for every 20 anions, and up to as many empty ones that are spread over fewer than ten atoms. The number of empty levels that are passed over is 1 in r²SCAN, 0 in HSE06, and in dielectric-dependent PBE0 0 at rest and 0 in the snapshot. So those four gaps may not all end on the same level. With no empty level passed over in each, and the same filled ones, the gaps would be 3.33, 4.35, 5.13 and 5.05 eV. Our DFT code is version 0.2.0, and VASP is version 6.6.1, in our patched build r10. PET-MAD gives forces in two ways, as the gradient of its energy and by a quicker direct prediction, which needn't agree with it. This cell was quenched with the gradient, and the glasses in the method's own check against measurements with the direct forces. The optical permittivity is from r²SCAN in VASP.", "check_against_measurements": {"summary": "This method failed its check, against 20 barriers for holes by photoemission on MoS₂ and WS₂ of one or more layers. A change of insulator was 1.31 eV off (root mean square), where 0.5 was allowed and predicting no change gives 1.28. The values were 1.0 eV off, and the worst, one each of TiO₂ and ZnO, 2.5 eV. Three changes of channel on silica were 0.95 eV off, against 0.57. Six conduction edges by internal photoemission were from 0.4 eV too low to 1.4 eV too high. These figures are from before hydrogen was tethered to the anions in the melt. The channel's gap, which the barrier for electrons subtracts, is unchecked, as are the density, the permittivity and the bonds.", "properties": {}}, "caveats": ["By our own rule, a cell is partly crystallised if its cations' strongest Bragg peak is over half a perfect crystal's. Glassy ones have 0.15 to 0.4 of it, and some lie between.", "The hybrid's gaps of these glasses can miss those of real films by about 2 eV either way. Silica's is 9.9 eV against a measured 8.9 (Afanas'ev and Stesmans, 2000)."], "quench_ps": 13.8, "partly_crystallised": false, "density_g_cm3": 3.303, "optical_permittivity_zz": 3.94, "gap_ev": {"r2scan": 3.574, "hse06": 4.347, "dielectric_dependent_pbe0": 5.13, "dielectric_dependent_pbe0_with_vibrations": 5.053}, "cations": {"Al": {"anions_around": 4.194, "median_bond_angstrom": 1.826}, "Sc": {"anions_around": 5.857, "median_bond_angstrom": 2.162}}, "largest_force_left_ev_angstrom": 0.032, "structure_from_learned_potential": {"lattice_angstrom": [[11.232, 0.0, 0.0], [0.0, 11.232, 0.0], [0.0, 0.0, 11.232]], "sites_fractional": [["O", 0.1485, 0.9151, 0.7635], ["O", 0.7355, 0.8161, 0.3362], ["O", 0.9083, 0.275, 0.6343], ["O", 0.6965, 0.1796, 0.8213], ["Al", 0.4309, 0.1596, 0.629], ["O", 0.248, 0.4739, 0.8494], ["Al", 0.6876, 0.1192, 0.1937], ["O", 0.5363, 0.9556, 0.4311], ["Al", 0.0399, 0.351, 0.1408], ["N", 0.5768, 0.8897, 0.885], ["O", 0.9329, 0.3138, 0.2544], ["O", 0.2024, 0.0995, 0.9249], ["Al", 0.7578, 0.7101, 0.6462], ["N", 0.851, 0.4744, 0.0594], ["Al", 0.8422, 0.1962, 0.5164], ["O", 0.9437, 0.1013, 0.4467], ["Al", 0.3557, 0.1617, 0.8816], ["Al", 0.204, 0.82, 0.6421], ["Al", 0.2953, 0.791, 0.0686], ["Al", 0.6361, 0.9326, 0.3097], ["Sc", 0.7183, 0.8387, 0.0246], ["Sc", 0.9319, 0.0501, 0.0444], ["Sc", 0.0161, 0.1485, 0.2871], ["Al", 0.2526, 0.1541, 0.3849], ["O", 0.8156, 0.9477, 0.9076], ["Al", 0.1774, 0.4237, 0.3554], ["Sc", 0.6948, 0.0111, 0.7624], ["O", 0.2263, 0.9367, 0.079], ["Al", 0.8783, 0.837, 0.2614], ["O", 0.1681, 0.0461, 0.3033], ["O", 0.7004, 0.0767, 0.3476], ["Al", 0.6161, 0.0821, 0.4965], ["N", 0.1722, 0.6685, 0.6798], ["N", 0.4407, 0.094, 0.0061], ["Sc", 0.7995, 0.2714, 0.9495], ["O", 0.6596, 0.3889, 0.6683], ["Sc", 0.8486, 0.4408, 0.6642], ["Al", 0.981, 0.7512, 0.0025], ["N", 0.2195, 0.7484, 0.2225], ["N", 0.5284, 0.2239, 0.5001], ["O", 0.0702, 0.6312, 0.0414], ["O", 0.1442, 0.2673, 0.3786], ["Sc", 0.9476, 0.8855, 0.8007], ["Al", 0.0958, 0.2174, 0.9472], ["N", 0.8626, 0.7554, 0.1186], ["O", 0.0259, 0.4751, 0.7422], ["O", 0.6194, 0.7026, 0.5578], ["N", 0.8485, 0.5719, 0.3287], ["O", 0.5392, 0.0328, 0.6554], ["O", 0.6691, 0.5461, 0.2063], ["N", 0.0788, 0.1816, 0.112], ["Al", 0.5816, 0.7233, 0.8588], ["Sc", 0.7115, 0.5254, 0.9331], ["O", 0.3335, 0.072, 0.751], ["O", 0.2365, 0.4137, 0.6055], ["O", 0.4577, 0.682, 0.7704], ["O", 0.1175, 0.9079, 0.5375], ["O", 0.4408, 0.4211, 0.1364], ["N", 0.4827, 0.6632, 0.3089], ["Sc", 0.9303, 0.9475, 0.5318], ["Sc", 0.4674, 0.3025, 0.3226], ["Al", 0.1836, 0.9402, 0.9226], ["Sc", 0.1763, 0.0677, 0.6558], ["N", 0.1594, 0.4513, 0.1919], ["Sc", 0.2747, 0.4391, 0.0333], ["Sc", 0.785, 0.4017, 0.2845], ["Al", 0.219, 0.5607, 0.5596], ["O", 0.8296, 0.4218, 0.8366], ["O", 0.4531, 0.2505, 0.7639], ["N", 0.622, 0.6698, 0.0057], ["O", 0.1257, 0.2397, 0.7562], ["N", 0.638, 0.9648, 0.1475], ["N", 0.3185, 0.6232, 0.0379], ["O", 0.6109, 0.3672, 0.9315], ["Sc", 0.5034, 0.5955, 0.1304], ["O", 0.6999, 0.6507, 0.7808], ["Al", 0.4663, 0.7083, 0.6115], ["Al", 0.9648, 0.6236, 0.4338], ["Al", 0.3907, 0.95, 0.4969], ["Al", 0.1673, 0.3957, 0.7376], ["O", 0.3035, 0.8303, 0.9042], ["N", 0.9539, 0.7026, 0.8456], ["O", 0.5737, 0.4643, 0.4228], ["Al", 0.3746, 0.777, 0.2766], ["Sc", 0.2561, 0.1029, 0.1232], ["N", 0.9442, 0.1746, 0.9008], ["Al", 0.9717, 0.1884, 0.7454], ["O", 0.9336, 0.9805, 0.2204], ["Al", 0.4336, 0.5424, 0.4058], ["O", 0.0333, 0.8998, 0.9686], ["O", 0.3226, 0.8787, 0.3791], ["O", 0.9719, 0.7961, 0.3863], ["Al", 0.0141, 0.6335, 0.7074], ["Sc", 0.2942, 0.6419, 0.8481], ["O", 0.8141, 0.862, 0.6637], ["Al", 0.5078, 0.9549, 0.0448], ["O", 0.3252, 0.2816, 0.9801], ["N", 0.3689, 0.8441, 0.6195], ["Sc", 0.4993, 0.2772, 0.0529], ["O", 0.7962, 0.1623, 0.092], ["O", 0.4334, 0.8383, 0.1335], ["Sc", 0.9799, 0.5093, 0.927], ["O", 0.3403, 0.4239, 0.3711], ["Al", 0.8195, 0.6002, 0.1638], ["O", 0.3565, 0.1808, 0.2663], ["Sc", 0.1456, 0.8713, 0.3408], ["O", 0.6054, 0.2545, 0.2049], ["Al", 0.6, 0.2999, 0.7856], ["N", 0.1144, 0.5565, 0.4345], ["Al", 0.173, 0.6101, 0.1596], ["Al", 0.6239, 0.3518, 0.5213], ["O", 0.3767, 0.6037, 0.5367], ["O", 0.0844, 0.3732, 0.9806], ["O", 0.982, 0.0448, 0.6814], ["Sc", 0.6662, 0.6432, 0.3706], ["O", 0.7672, 0.3219, 0.4547], ["N", 0.3102, 0.0954, 0.5257], ["N", 0.8891, 0.6207, 0.5917], ["O", 0.7518, 0.0828, 0.5801], ["Sc", 0.4251, 0.9184, 0.7785]]}, "structure_after_r2scan": {"lattice_angstrom": [[11.443, -0.178, 0.154], [-0.178, 11.177, 0.082], [0.154, 0.082, 11.125]], "sites_fractional": [["O", 0.1462, 0.9145, 0.763], ["O", 0.736, 0.8176, 0.3386], ["O", 0.9107, 0.2729, 0.631], ["O", 0.695, 0.1792, 0.8278], ["Al", 0.432, 0.1591, 0.6291], ["O", 0.2524, 0.4721, 0.8447], ["Al", 0.6843, 0.1219, 0.1957], ["O", 0.5368, 0.9535, 0.4351], ["Al", 0.0574, 0.3414, 0.1432], ["N", 0.5776, 0.8922, 0.8851], ["O", 0.9437, 0.3135, 0.2532], ["O", 0.2, 0.0988, 0.9214], ["Al", 0.7597, 0.7083, 0.6432], ["N", 0.8364, 0.4755, 0.0617], ["Al", 0.8404, 0.195, 0.5151], ["O", 0.9377, 0.0978, 0.4468], ["Al", 0.3551, 0.1618, 0.8803], ["Al", 0.205, 0.8215, 0.643], ["Al", 0.2948, 0.792, 0.0671], ["Al", 0.6381, 0.9315, 0.3134], ["Sc", 0.7154, 0.84, 0.0259], ["Sc", 0.9275, 0.0502, 0.0446], ["Sc", 0.0172, 0.1425, 0.2874], ["Al", 0.2513, 0.1529, 0.3823], ["O", 0.8152, 0.9481, 0.9055], ["Al", 0.1818, 0.4217, 0.3587], ["Sc", 0.6955, 0.0144, 0.765], ["O", 0.22, 0.9321, 0.0806], ["Al", 0.8768, 0.8377, 0.2627], ["O", 0.1665, 0.044, 0.303], ["O", 0.7001, 0.0788, 0.3493], ["Al", 0.6156, 0.0814, 0.5001], ["N", 0.169, 0.6684, 0.6798], ["N", 0.4374, 0.0908, 0.0024], ["Sc", 0.7996, 0.2723, 0.9507], ["O", 0.6669, 0.3841, 0.6673], ["Sc", 0.8521, 0.4371, 0.6638], ["Al", 0.9784, 0.7511, 0.006], ["N", 0.2258, 0.7417, 0.2252], ["N", 0.5306, 0.2228, 0.4986], ["O", 0.0599, 0.632, 0.0553], ["O", 0.1455, 0.2635, 0.3795], ["Sc", 0.9476, 0.8862, 0.8002], ["Al", 0.0957, 0.2175, 0.9422], ["N", 0.8565, 0.7606, 0.1177], ["O", 0.0251, 0.4743, 0.746], ["O", 0.6205, 0.7046, 0.5594], ["N", 0.8481, 0.5726, 0.3269], ["O", 0.5383, 0.0348, 0.659], ["O", 0.6643, 0.552, 0.2118], ["N", 0.0814, 0.1767, 0.1093], ["Al", 0.582, 0.7256, 0.8581], ["Sc", 0.7082, 0.5258, 0.9312], ["O", 0.3338, 0.0727, 0.7492], ["O", 0.2265, 0.4166, 0.5984], ["O", 0.4596, 0.6885, 0.7712], ["O", 0.1215, 0.9042, 0.535], ["O", 0.4416, 0.4247, 0.1299], ["N", 0.4837, 0.6666, 0.3133], ["Sc", 0.9428, 0.9412, 0.529], ["Sc", 0.4687, 0.3011, 0.3273], ["Al", 0.18, 0.9389, 0.9231], ["Sc", 0.1792, 0.0707, 0.6594], ["N", 0.1701, 0.4467, 0.1919], ["Sc", 0.2814, 0.4393, 0.0322], ["Sc", 0.7993, 0.3999, 0.2748], ["Al", 0.215, 0.5659, 0.5565], ["O", 0.8283, 0.4243, 0.8383], ["O", 0.4563, 0.2508, 0.7639], ["N", 0.6215, 0.6708, 0.0056], ["O", 0.1256, 0.2418, 0.7583], ["N", 0.6355, 0.9668, 0.1485], ["N", 0.3098, 0.6254, 0.0324], ["O", 0.6088, 0.3653, 0.9319], ["Sc", 0.5062, 0.5968, 0.1356], ["O", 0.6988, 0.654, 0.7812], ["Al", 0.4667, 0.7127, 0.6099], ["Al", 0.9658, 0.6211, 0.4308], ["Al", 0.3888, 0.9514, 0.4928], ["Al", 0.1644, 0.4001, 0.7372], ["O", 0.2992, 0.8338, 0.9008], ["N", 0.9548, 0.6998, 0.8498], ["O", 0.5712, 0.4672, 0.4315], ["Al", 0.3763, 0.7756, 0.2757], ["Sc", 0.2545, 0.1014, 0.1196], ["N", 0.9425, 0.1772, 0.9002], ["Al", 0.9738, 0.1883, 0.7422], ["O", 0.9299, 0.9833, 0.2205], ["Al", 0.4344, 0.5416, 0.4127], ["O", 0.029, 0.9023, 0.9692], ["O", 0.3248, 0.8829, 0.3726], ["O", 0.973, 0.7969, 0.3827], ["Al", 0.0121, 0.6325, 0.7091], ["Sc", 0.2929, 0.6443, 0.844], ["O", 0.826, 0.858, 0.6579], ["Al", 0.5101, 0.9568, 0.0432], ["O", 0.3222, 0.2762, 0.9844], ["N", 0.368, 0.8454, 0.6196], ["Sc", 0.4943, 0.2742, 0.0549], ["O", 0.7986, 0.1665, 0.0982], ["O", 0.4322, 0.8364, 0.1281], ["Sc", 0.9748, 0.5093, 0.9337], ["O", 0.343, 0.4228, 0.3724], ["Al", 0.8115, 0.6045, 0.163], ["O", 0.3556, 0.1848, 0.2615], ["Sc", 0.151, 0.8651, 0.3367], ["O", 0.5995, 0.2522, 0.2028], ["Al", 0.6017, 0.297, 0.7875], ["N", 0.1139, 0.5577, 0.4303], ["Al", 0.1737, 0.607, 0.1575], ["Al", 0.6287, 0.3511, 0.5197], ["O", 0.3743, 0.606, 0.5412], ["O", 0.0811, 0.3745, 0.982], ["O", 0.9876, 0.0448, 0.6795], ["Sc", 0.6658, 0.6404, 0.3737], ["O", 0.7686, 0.32, 0.4497], ["N", 0.3119, 0.0969, 0.5235], ["N", 0.8903, 0.6179, 0.5919], ["O", 0.7452, 0.0875, 0.5864], ["Sc", 0.428, 0.9215, 0.7785]]}, "run_times": ["r²SCAN and HSE06 on the channel in our DFT code, 2 runs (3 to 12 atoms): 24 to 45 s each on 16 vCPUs (AMD EPYC, Intel Xeon).", "melt and quench of the film with PET-MAD, 16 runs (150 atoms): 1,250 to 2,654 s each on 4 vCPUs (AMD EPYC, Intel Xeon).", "relaxation of the sheet on the film with PET-MAD and D3, 16 runs (186 atoms): 527 to 788 s each on 4 vCPUs (AMD EPYC).", "r²SCAN+rVV10 relaxation of the stack in our DFT code, 16 runs (186 atoms): 102 to 157 s each on 16 vCPUs (AMD EPYC).", "melt, quench and vibrations of the glass with PET-MAD, on its energy's gradient, 6 runs (120 atoms): 4,163 to 4,284 s each on 4 vCPUs (AMD EPYC).", "r²SCAN relaxation of the glass in our DFT code, 6 runs (120 atoms): 93 to 362 s each on 16 vCPUs (AMD EPYC, Intel Xeon).", "levels of the glass in our DFT code, once with HSE06 and twice with dielectric-dependent PBE0, 6 runs (120 atoms): 163 to 599 s each on 16 vCPUs (AMD EPYC, Intel Xeon)."]}